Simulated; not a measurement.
{"step": "CH3CH2O* → CH3CHO* + H*", "face": "W(110)", "about": "Part of a network of reactions for the thermal atomic layer deposition of W on itself. The slab was cut from the crystal at rev-vdW-DF2's lattice (a = 3.172 Å), and is 6.7 Å thick, with its lowest 50% of atoms held. In rev-vdW-DF2's tests of this slab with Cl, CO and an adatom, a finer k-mesh than the energies' moved an energy of adsorption by up to 0.04 eV (2.1%), a wider cell (where the site was the same) by 0.010 eV (0.5%), and more held layers by 0.02 eV (0.8%), where the percentages are of those energies' mean size.", "method": "Plane-wave PAW DFT in our DFT code. rev-vdW-DF2 made the structures and vibrations, from starts that learned potentials proposed, and r²SCAN+rVV10, optB88-vdW and RPBE are single points on those structures. optB88-vdW is close kin to rev-vdW-DF2, so their agreement shows little, and RPBE has no dispersion, so it binds large fragments too weakly. A star marks what is adsorbed. Each fragment is alone in its cell on a clean face, where a film that grows is crowded and rough. Energies are electronic, with no zero-point energy unless they say so. The slab is W64, with its lowest 32 atoms held, in a cell of 1.14 nm² by 25 Å, with a dipole correction. Its k-mesh is 3×3 for structures and 3×3 for energies, which are extrapolated from a Gaussian smearing of 0.2 eV. Each energy had a search for lower electronic states. rev-vdW-DF2's also tested for a magnet, and the other methods have spin only where it found one. Wavenumbers are with the slab held still, so by the reduced mass the stretch of a bond to one of its atoms is too low, by up to about half where that atom is much the lighter. Reactants and products are each at their lowest found, and apart, from runs that aren't among those timed here. Atoms count as bonded within 1.22 times the sum of their covalent radii plus 0.1 Å, and hollows of different stacking aren't told apart.", "search": "The learned potential PET-MAD began 18 scans and 40 guesses with the bonds half made, and refined the lowest, which it also tried at 24 other places. Another learned potential climbed from 32 copies of the lowest tops. DFT tried 4 of the lowest paths, and a lower one may exist. Moves between sites and conformers are taken to be faster than the step. One calculator jumped between all these structures, which is the likely cause of any warning on its trajectory's energy.", "known_errors": ["Against 15 barriers of small molecules on Ru, Rh, Ir and NiAl, derived from measurements (three are those of functionals that match molecular beams, one of them RPBE), the mean absolute error was 0.41 eV (46% of the mean size) in rev-vdW-DF2, 0.50 (55%) in r²SCAN+rVV10, 0.35 (39%) in optB88-vdW and 0.16 (18%) in RPBE. On average rev-vdW-DF2 put the 7 from the gas 0.56 eV (77%) too low, the 5 splittings on the surface 0.29 eV (31%) too low and the 3 recombinations 0.28 eV (22%) too high. In rev-vdW-DF2, 29 differences between them of over 0.2 eV (0.87 on average) were 58% off, and 86% had the right sign. So rev-vdW-DF2 missed our pass mark (0.2 eV and 25%, with differences under 50% off and 85% right in sign). RPBE met it. Trends between faces are barely tested. No measured case had a halogen, a precursor or a large ligand, or was on Mo or a silicide.", "A random 162 steps were searched again on PET-MAD alone, about three times as hard and from another seed. In rev-vdW-DF2 its top was over 0.1 eV lower (about 14% of a typical barrier) in 24, and that much higher in 11. Only 10 of the lower ones were converged saddles that lead to the products, and those were at most 0.5 eV lower.", "As a test of the program alone, VASP made r²SCAN+rVV10 single points on the same structures for 1099 steps of smaller fragments without spin. Its barriers differed from our DFT code's by a mean 0.004 eV (0.6% of their mean size), and by at most 0.03."], "outcome": "The top is a saddle that was converged on DFT's forces, with a negative curvature along its mode. DFT relaxations from its two sides gave the structures before and after it. Those could stop at 0.05 eV/Å, so either may be a shelf and no true minimum.", "top_above_the_reactants_eV": {"rev-vdW-DF2": 0.82, "r²SCAN+rVV10": 0.8, "optB88-vdW": 0.92, "RPBE": 0.93, "range": "0.13 eV, 15% of their mean size (0.12 eV without RPBE)"}, "reaction_energy_eV": {"rev-vdW-DF2": -0.3, "r²SCAN+rVV10": -0.48, "optB88-vdW": -0.16, "RPBE": -0.2, "range": "0.32 eV, 112% of their mean size (0.32 eV without RPBE)", "signs": "agree"}, "rates": {"about": "By transition-state theory, at kT/h over the highest in free energy of the top and the two sides, with no tunnelling, diffusion or count of equivalent paths. Where two fragments meet, a constant is per site, and is to be multiplied by both coverages. The adsorbate's atoms vibrate harmonically on a rigid slab, with imaginary modes and those under 50 cm⁻¹ raised to that, which understates the entropy of what is loosely bound.", "°C": [200, 300, 400], "forward": {"rev-vdW-DF2_zero_point_change_to_the_top_eV": -0.19, "rev-vdW-DF2_prefactor_over_the_top_at_300_°C_per_s": "3.0e+12", "log10_rate_constant_per_s": {"rev-vdW-DF2": [5.7, 7.0, 7.9], "r²SCAN+rVV10": [5.9, 7.1, 8.0], "optB88-vdW": [4.6, 6.1, 7.1], "RPBE": [4.6, 6.0, 7.0], "range": [1.3, 1.1, 1.0], "range_without_RPBE": [1.3, 1.0, 0.9]}}, "backward": {"rev-vdW-DF2_zero_point_change_to_the_top_eV": 0.01, "rev-vdW-DF2_prefactor_over_the_top_at_300_°C_per_s": "1.7e+13", "log10_rate_constant_per_s": {"rev-vdW-DF2": [1.1, 3.3, 4.8], "r²SCAN+rVV10": [-0.6, 1.9, 3.6], "optB88-vdW": [1.5, 3.6, 5.1], "RPBE": [1.0, 3.2, 4.8], "range": [2.1, 1.7, 1.5], "range_without_RPBE": [2.1, 1.7, 1.5]}}}, "in_rev-vdW-DF2": {"apart": {"CH3CH2O*": "O to 3 W", "CH3CHO*": "C to 3 W; H to 1 W; O to 2 W", "H*": "H to 3 W"}, "along_the_path": {"before": {"eV_against_the_top_on_the_structures_mesh": -0.81, "parting_C5–H6_Å": 1.1, "bonded": "O to 3 W"}, "top": {"eV_against_the_top_on_the_structures_mesh": 0.0, "parting_C5–H6_Å": 1.55, "bonded": "C to 1 W; H to 1 W; O to 3 W"}, "after": {"eV_against_the_top_on_the_structures_mesh": -0.73, "parting_C5–H6_Å": 2.52, "bonded": "C to 1 W; H to 3 W; O to 3 W"}}, "at_the_top": {"bonds_to_the_slab_Å": {"C5–W(s)": [2.34], "H6–W(s)": [1.81], "O8–W(s)": [2.15, 2.21, 2.34]}, "own_bonds_Å": {"C1–H2": 1.1, "C1–H3": 1.1, "C1–H4": 1.11, "C1–C5": 1.5, "C5–H7": 1.1, "C5–O8": 1.43}, "bader_charge_e": -0.81, "bader_charges_e": {"C1": 0.03, "H2": 0.03, "H3": 0.03, "H4": 0.01, "C5": 0.3, "H6": -0.15, "H7": 0.07, "O8": -1.13}, "work_function_eV": {"clean": 5.02, "with_it": 4.36}, "d_band_centre_of_the_bonded_atoms_when_clean_eV": 0.0, "largest_move_of_a_slab_atom_Å": 0.1, "wavenumbers_cm-1": "981i 90 111 206 228 243 316 370 477 536 790 900 1010 1072 1105 1284 1354 1403 1421 1797 2874 2975 3016 3021", "structure_Å": "C1 0.00 0.00 3.26; H2 -0.08 -0.92 3.85; H3 0.00 0.87 3.94; H4 0.96 -0.02 2.71; C5 -1.16 0.10 2.31; H6 -0.78 -1.24 1.63; H7 -2.15 0.03 2.76; O8 -1.08 1.26 1.49; W(s) -1.46 -0.58 0.08; W(s) -2.43 2.07 0.03; W(s) 0.42 2.01 0.05"}}, "run_times": ["a search for a fragment's poses with the learned potential PET-MAD (72 atoms): 226 s on 16 vCPUs (Intel Xeon).", "a search for a step's saddles with the learned potential PET-MAD (72 atoms): 791 s on 16 vCPUs (AMD EPYC).", "rev-vdW-DF2 search for a saddle and its ends in our DFT code, with the learned potential PET-MAD choosing the steps, 2 runs (72 atoms): 940 to 1,535 s each on 16 vCPUs (AMD EPYC).", "rev-vdW-DF2 relaxation of a slab in our DFT code (64 atoms): 78 s on 16 vCPUs (Intel Xeon).", "rev-vdW-DF2 single point on a slab in our DFT code, with a search for lower electronic states, 3 runs (64 to 72 atoms): 122 to 397 s each on 16 vCPUs (AMD EPYC, Intel Xeon).", "r²SCAN+rVV10 single point on a slab in our DFT code, with a search for lower electronic states, 2 runs (64 to 72 atoms): 151 to 206 s each on 16 vCPUs (AMD EPYC, Intel Xeon).", "optB88-vdW single point on a slab in our DFT code, with a search for lower electronic states, 2 runs (64 to 72 atoms): 45 to 117 s each on 16 vCPUs (AMD EPYC, Intel Xeon).", "RPBE single point on a slab in our DFT code, with a search for lower electronic states, 2 runs (64 to 72 atoms): 29 to 55 s each on 16 vCPUs (AMD EPYC, Intel Xeon).", "searches for saddles and their ends with a learned potential, and not DFT (72 atoms): 22 s on one shared H100.", "rev-vdW-DF2 force constants of an adsorbate by finite differences in our DFT code, 2 runs (72 atoms): 981 to 1,661 s each on 16 vCPUs (Intel Xeon)."]}